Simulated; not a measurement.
{"formula": "CsEr6CI12", "space_group": "R-3", "property": "altermagnetism and spin splitting", "method": {"name": "r²SCAN+rVV10", "program": "our DFT code", "known_error": "Its classing of a given order agreed with a second analysis for all 137 antiferromagnets in our tests, so it is as sure as the calculated order and structure."}, "notes": ["The values leave out spin–orbit coupling.", "The remaining notes are on the crystal's structure and ground state.", "Er is calculated as trivalent, with its 4f electrons held in the core, so their moment and levels are left out. Its PAW file is pslibrary's, regenerated with an added f projector that was set by agreement with VASP.", "The ground state's values with spin–orbit coupling are our DFT code's without it, plus the changes that VASP finds in r²SCAN, since our DFT code can't add it with our PAW files that hold 4f electrons in the core.", "r²SCAN+rVV10 can choose the wrong magnetic order, or give one to a crystal that really has none."], "caution": "The crystal's structure or ground state is in some doubt; see the notes after the results.", "values": {"is_altermagnet_without_4f_moments": false, "largest_spin_moment_within_a_sphere_without_4f_moments_μB": 0.19}, "structure": {"cell": {"a": 10.992, "c": 20.319}, "sites": [["Cs", "3a", 0, 0, 0], ["Er", "18f", 0.041, 0.2014, 0.43], ["C", "3b", 0, 0, 0.5], ["I", "18f", 0.0471, 0.241, 0.6707], ["I", "18f", 0.049, 0.2362, 0.1647]], "relaxed_in": "r²SCAN+rVV10", "starting_structure": "a measured one from the Crystallography Open Database"}, "ground_state": {"method": "r²SCAN+rVV10", "program": "our DFT code", "energy_above_hull_meV_per_atom": 3, "magnetic_order_without_4f_moments": "antiferromagnetic"}, "notes_on_the_results": {"notes": ["In the calculated order, spins are parallel out to 3.51 Å, and opposed in all of the Er–Er pairs at 4.84 Å and in none at 4.95 Å. The real crystal's pattern can be another.", "It isn't an altermagnet, since a translation takes one spin's atoms to the other's, which makes the two spins' bands the same at every k-point. None of the orders that were searched is one.", "The class leaves out the moments of the 4f electrons that are held in the core, and so holds only while those have no order of their own. It has no other spins that could order above them, so the real order is theirs, and may be of another class.", "The remaining notes are on the crystal's structure and ground state.", "Where a spin is spread over several atoms, as here, the gap in r²SCAN+rVV10 was typically about half of HSE06's in our tests."]}}